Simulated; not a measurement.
{"formula": "MnFe6Ge6", "space_group": "Immm", "property": "magnetic ground state among collinear orders", "method": {"name": "r²SCAN", "program": "dft", "known_error": "On metals of V to Ni other than oxides and halides in our tests, it told rightly whether a magnet has a net moment or is an antiferromagnet in 82 of 96, made strong magnets' net moments 14% too large on average, and gave moments to 13 of 22 that have no magnetic order. Its competing phases and elements may have used any of our builds. Put on one zero, their energies agreed within 0.13 meV per atom in nine of ten, but about one magnetic run in fifty ended in another state."}, "notes": ["The moments are spins alone, and a site's is that within a sphere whose radius is about 0.4 of its atom's shortest bond.", "A label such as Fe1 counts that element's sites, in the structure's order.", "Moments that are too large can reverse the polarisation's sign, as they do in iron.", "r²SCAN puts the magnetic metals Cr, Fe and Co too low in energy beside many of their compounds, so one that has been made can seem unstable, most of all where that element is among its competing phases.", "In our tests r²SCAN made most magnetic metals' net moments too large, a few by over half. A weak moment can be several times too large, and even a large one may not be real."], "caution": "Some of these results are doubtful; see the notes after them.", "values": {"magnetic_order": "ferromagnetic", "kind_of_order_is_decided_in_this_method": true, "net_moment_μB_per_formula_unit": 17.12, "magnetisation_T": 1.13, "site_moments_μB": {"Mn": 3.97, "Fe1": 2.4, "Fe2": 2.38, "Ge1": -0.12, "Ge2": -0.07, "Ge3": -0.08}, "spin_polarisation_at_fermi_level_percent": -12, "list_of_orders": [{"order": "parallel spins", "energy_meV_per_magnetic_atom": 0}, {"order": "spins opposed in none of the Fe2–Fe2 pairs at 2.51 Å, none of the Fe1–Fe2 pairs at 2.51 Å, half of the Fe2–Mn pairs at 3.23 Å and half of the Fe1–Mn pairs at 3.24 Å", "energy_meV_per_magnetic_atom": 28}, {"order": "Fe opposed to Mn (spins opposed in none of the Fe2–Fe2 pairs at 2.51 Å, none of the Fe1–Fe2 pairs at 2.51 Å, all of the Fe2–Mn pairs at 3.23 Å and all of the Fe1–Mn pairs at 3.24 Å)", "energy_meV_per_magnetic_atom": 77}, {"order": "spins opposed in all of the Fe2–Fe2 pairs at 2.51 Å, half of the Fe1–Fe2 pairs at 2.51 Å, half of the Fe2–Mn pairs at 3.23 Å and none of the Fe1–Mn pairs at 3.24 Å", "energy_meV_per_magnetic_atom": 203}]}, "structure": {"cell": {"a": 5.02, "b": 8.111, "c": 8.699}, "sites": [["Mn", "2a", 0, 0, 0], ["Fe", "4h", 0, 0.246, 0.5], ["Fe", "8k", 0.25, 0.25, 0.25], ["Ge", "4g", 0, 0.3402, 0], ["Ge", "4i", 0, 0, 0.3258], ["Ge", "4j", 0.5, 0, 0.1594]], "relaxed_in": "r²SCAN", "starting_structure": "a calculated one from the Alexandria database"}, "ground_state": {"method": "r²SCAN", "program": "dft", "energy_above_hull_meV_per_atom": 37}, "notes_on_the_results": {"notes": ["By their coarse meshes of k-points, the list's energies can be several meV off.", "The polarisation is averaged over about 0.1 eV, and is negative since it favours the minority spin.", "This is the lowest state found from 20 collinear starts. The list's distances and energies, per Mn or Fe atom, are from rougher runs with fewer k-points, on the structure relaxed from parallel spins. With the two compared states relaxed and with the full k-points, the best other state lies 18.9 meV per Mn or Fe atom higher. The list leaves out further states, from +114 up.", "The best other state, which lay at +28 meV per Mn or Fe atom in the rougher runs, has relaxed into a structure that differs from the ground state's by shifts of up to 0.20 Å. A start with parallel spins that is relaxed from there reaches no clearly lower form."]}}